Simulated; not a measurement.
{"material": "amorphous SiO₂/largely crystalline HfO₂ with an oxide layer of 75% Ce and 25% Gd", "family": "dipole layers between amorphous silica and largely crystalline hafnia", "design": {"dopant": "Ce", "codopant": "Gd", "share": 25}, "added_cations_1e14_per_cm2": {"Ce": 5.44, "Gd": 1.81}, "method": "Learned potentials made this structure. NEP89 quenched the two films, and PET-MAD relaxed them, and then, with every mass set to 25 u, melted the middle of the stack at 5000 K, held it at 3200 K for 4.5 ps, cooled it to 1400 K in 9 ps and then to 100 K, and relaxed it. r²SCAN in VASP at 420 eV (PAW, Γ point, dipole correction) then relaxed it for up to 12 steps, towards 0.12 eV/Å. Atoms tagged 0 stayed where the potentials put them, and those tagged 2 moved as one body. A threshold shift is the vacuum step of a blank, which is the same stack with a layer of HfO₂, less this stack's. The learned potential is poor for open 4f shells, so it melted Y in place of Gd, and only the DFT relaxation tells the two apart. There Gd is trivalent, with its 4f electrons held in the core, so their levels are left out of the gap. Our DFT code has no PAW file of Eu, Gd or Yb with 4f in the core, so VASP calculated these cells. The undoped ones are our DFT code's.", "check_against_measurements": "This method missed its check: for six elements, differences between mean shifts were 0.32 V off, where 0.25 was allowed and predicting no change gives 0.44. That supports a large change's direction, and not its size. The other quantities are unchecked. No measured shift was compared for Ce. Measured with Gd alone, in other stacks: about −0.35 V from a cap of unknown dose, though +0.11 V without the gate's silicon overlayer (Caraveo-Frescas et al., Applied Physics Letters, 2012).", "limits": "There is no silicon channel, gate metal or fixed charge, and the layer was put at the interface by hand. The potentials have no explicit long-range electrostatics. PET-MAD's energies favour large dipoles more than r²SCAN's do, so it probably exaggerates differences between layers. The slab's free faces can set its gap. The melt's height is fixed by an assumed volume for each oxide, which the added thickness mostly repeats.", "note": "This is one small glass. Its step scatters from glass to glass by 0.6 to 1.2 V, depending on the layer, so only the mean of many is a prediction. A state's shares are of its weight inside VASP's PAW spheres, and another division would give other shares.", "zero_of_the_shifts": "The blank only adds HfO₂ to HfO₂, which should shift nothing, yet its vacuum step lies 0.26 ± 0.05 V from that of the stack with no layer, for an unknown cause. So the zero of these shifts is unsure by about that much, and those from the blank were mostly more negative than the measured ones.", "threshold_shift_of_all_cells_V": {"mean": -0.508, "standard_error": 0.065, "cells": 121, "mean_from_the_stack_with_no_layer": -0.233}, "r2SCAN": {"vacuum_step_hafnia_less_silica_eV": -0.824, "slab_gap_eV": 1.503, "highest_filled_state_shares": {"O": 0.9, "Si": 0.0, "Hf": 0.06, "Ce": 0.03, "Gd": 0.01}, "lowest_empty_state_shares": {"O": 0.02, "Si": 0.0, "Hf": 0.0, "Ce": 0.98, "Gd": 0.0}, "threshold_shift_V": -0.565, "largest_force_left_eV_per_angstrom": 0.127, "dopants": {"Ce": {"effective_coordination_number": 4.63, "oxygen_bond_angstrom": 2.205, "share_of_its_oxygens_on_Si": 0.38, "share_of_its_oxygens_on_Hf": 0.62}, "Gd": {"effective_coordination_number": 6.0, "oxygen_bond_angstrom": 2.299, "share_of_its_oxygens_on_Si": 0.38, "share_of_its_oxygens_on_Hf": 0.38}}, "Si_O_Si_bridges": 41, "oxygens_on_one_Si": 14, "O_O_bonds": 0}, "structure_from_the_learned_potentials": {"cell_angstrom": [10.5, 10.5, 29.0], "elements": "O O O Si O O Si Si O O O O O O Si O O Si Si O O O Si O O Si Si Si Si O O O Si Si O O O O O O O O O Si O Si O O O O O O Si Si Si O Si O Si O Si O O Si O Si Si O O O O O O O Hf O O O Hf O O O Hf O O O O Hf Hf Hf O Hf Hf Hf O Hf Hf O Hf O Hf Hf O O O Hf Hf O O O O O Hf O O O Hf O O O Hf Hf O Hf O Hf Hf O O O O O O O O O Hf O O O O O O O O Ce O Ce O O O O O O O Ce Ce O Ce O O O Ce O O Gd Gd", "tags": "00101011101100111000011000001111010101111000110011001100011111110000110021212221121112122211212111211121221221111212221222212111111222112222121211111111111111111111111", "positions_angstrom": [[1.993, 1.491, 8.744], [4.124, 2.274, 7.347], [2.273, 8.846, 12.152], [9.264, 4.665, 5.823], [8.635, 8.819, 9.909], [5.684, 2.677, 5.316], [4.817, 9.96, 9.418], [4.065, 3.854, 11.011], [8.047, 0.792, 10.033], [8.797, 4.752, 7.378], [5.93, 5.179, 16.45], [0.908, 5.811, 9.689], [2.145, 7.383, 7.807], [10.11, 0.345, 8.5], [5.994, 5.736, 10.022], [10.145, 6.468, 18.308], [3.695, 3.46, 9.514], [0.971, 0.713, 7.737], [4.201, 2.12, 5.742], [4.209, 0.537, 5.379], [8.827, 8.846, 5.833], [0.868, 3.289, 10.473], [8.721, 10.194, 9.06], [0.707, 1.694, 6.454], [6.186, 9.282, 5.812], [2.077, 8.446, 6.575], [9.853, 7.606, 6.142], [4.667, 9.713, 6.2], [5.487, 1.417, 11.666], [5.476, 4.637, 11.179], [6.904, 2.217, 11.724], [6.616, 4.837, 8.798], [0.854, 7.152, 8.772], [0.67, 1.973, 11.463], [7.365, 2.613, 7.447], [4.628, 6.604, 9.99], [4.688, 10.034, 7.789], [3.326, 9.551, 9.945], [1.796, 10.048, 17.636], [0.941, 8.44, 9.834], [1.206, 0.452, 11.026], [10.065, 7.369, 7.769], [2.804, 2.816, 5.168], [7.881, 3.848, 8.364], [5.168, 0.887, 10.151], [8.254, 2.117, 10.839], [1.689, 9.894, 7.179], [1.978, 3.761, 7.445], [6.632, 0.379, 15.887], [7.352, 8.732, 12.296], [3.549, 8.567, 5.899], [7.71, 10.076, 7.836], [1.877, 9.454, 10.705], [1.136, 4.833, 10.987], [2.926, 2.761, 8.314], [8.186, 3.61, 5.15], [1.425, 3.113, 6.06], [7.182, 6.708, 10.557], [7.183, 5.302, 15.395], [0.523, 5.286, 12.395], [7.297, 8.341, 10.754], [9.569, 1.959, 11.76], [5.248, 0.366, 12.862], [3.192, 9.755, 16.792], [9.304, 6.249, 5.406], [7.235, 2.443, 5.824], [7.643, 9.903, 6.225], [7.726, 0.898, 5.534], [8.493, 3.33, 9.769], [2.785, 4.79, 11.448], [0.268, 4.088, 5.49], [0.856, 7.983, 5.591], [8.524, 4.79, 23.798], [2.073, 6.881, 17.922], [1.979, 3.037, 23.422], [9.771, 3.771, 17.957], [8.521, 1.29, 23.793], [0.508, 10.038, 22.036], [9.894, 8.287, 22.323], [1.82, 1.33, 19.893], [3.734, 0.564, 16.04], [0.506, 3.039, 22.034], [5.717, 8.361, 18.464], [1.507, 2.33, 12.764], [2.004, 4.879, 19.503], [3.231, 10.045, 21.838], [9.809, 8.355, 20.139], [1.98, 10.038, 23.424], [1.98, 6.536, 23.417], [7.231, 6.538, 23.425], [3.581, 5.802, 13.719], [2.965, 2.975, 19.644], [4.646, 8.29, 22.32], [2.923, 10.238, 19.808], [3.274, 8.29, 23.79], [0.58, 8.27, 18.218], [1.099, 4.989, 17.594], [7.449, 5.204, 18.968], [7.227, 3.037, 23.422], [0.433, 3.922, 15.645], [8.572, 3.101, 19.468], [8.762, 6.449, 19.727], [0.831, 1.289, 23.85], [8.526, 9.181, 14.988], [3.274, 4.787, 23.788], [9.894, 1.288, 22.322], [8.55, 0.188, 16.371], [6.083, 8.292, 23.85], [5.756, 3.037, 22.032], [8.694, 5.566, 16.058], [9.237, 1.265, 20.085], [4.37, 1.272, 20.093], [9.039, 3.348, 16.115], [3.233, 6.54, 21.834], [4.337, 3.111, 18.005], [5.759, 6.54, 22.036], [4.641, 1.287, 22.322], [0.833, 4.791, 23.848], [9.608, 4.697, 20.324], [8.482, 10.038, 21.839], [7.229, 10.038, 23.422], [9.892, 4.788, 22.323], [8.524, 8.288, 23.796], [5.612, 4.642, 18.524], [0.833, 8.285, 23.848], [8.482, 9.898, 19.706], [3.104, 6.65, 19.684], [5.959, 8.964, 9.99], [4.67, 6.537, 18.312], [5.762, 8.18, 16.475], [6.577, 2.885, 19.2], [8.481, 6.538, 21.84], [0.508, 6.537, 22.028], [6.082, 4.788, 23.847], [6.777, 10.251, 18.686], [1.814, 3.041, 17.878], [4.645, 4.788, 22.318], [6.08, 1.287, 23.848], [3.227, 3.034, 21.835], [3.273, 1.29, 23.798], [4.454, 4.772, 20.193], [8.478, 3.042, 21.838], [0.169, 7.788, 16.09], [5.76, 10.039, 22.029], [3.023, 8.467, 15.898], [3.88, 7.149, 12.081], [9.47, 9.714, 17.922], [1.487, 1.736, 16.278], [7.121, 6.593, 14.414], [8.053, 1.973, 17.425], [4.488, 8.293, 20.204], [1.907, 8.431, 19.827], [2.535, 5.239, 16.078], [4.252, 2.517, 11.93], [1.463, 0.13, 14.691], [9.416, 7.281, 14.716], [2.944, 0.647, 13.552], [4.196, 9.795, 18.129], [5.694, 1.393, 17.716], [2.809, 2.508, 14.833], [4.622, 8.133, 13.67], [7.386, 7.973, 19.476], [4.132, 6.659, 15.761], [7.45, 3.765, 14.929], [9.764, 1.509, 15.546], [6.396, 9.211, 14.243], [1.932, 4.334, 14.008]]}, "structure_after_r2SCAN": {"cell_angstrom": [10.5, 10.5, 29.0], "elements": "O O O Si O O Si Si O O O O O O Si O O Si Si O O O Si O O Si Si Si Si O O O Si Si O O O O O O O O O Si O Si O O O O O O Si Si Si O Si O Si O Si O O Si O Si Si O O O O O O O Hf O O O Hf O O O Hf O O O O Hf Hf Hf O Hf Hf Hf O Hf Hf O Hf O Hf Hf O O O Hf Hf O O O O O Hf O O O Hf O O O Hf Hf O Hf O Hf Hf O O O O O O O O O Hf O O O O O O O O Ce O Ce O O O O O O O Ce Ce O Ce O O O Ce O O Gd Gd", "tags": "00101011101100111000011000001111010101111000110011001100011111110000110021212221121112122211212111211121221221111212221222212111111222112222121211111111111111111111111", "positions_angstrom": [[1.993, 1.491, 8.744], [4.124, 2.274, 7.347], [2.252, 8.874, 12.137], [9.264, 4.665, 5.823], [8.65, 8.816, 9.878], [5.684, 2.677, 5.316], [4.818, 9.989, 9.415], [4.044, 3.9, 10.982], [8.045, 0.78, 10.022], [8.797, 4.752, 7.378], [5.971, 4.985, 16.246], [0.869, 5.802, 9.661], [2.145, 7.383, 7.807], [10.11, 0.345, 8.5], [5.977, 5.77, 9.957], [10.224, 6.385, 18.092], [3.708, 3.474, 9.488], [0.971, 0.713, 7.737], [4.201, 2.12, 5.742], [4.209, 0.537, 5.379], [8.827, 8.846, 5.833], [0.833, 3.266, 10.42], [8.719, 10.207, 9.06], [0.707, 1.694, 6.454], [6.186, 9.282, 5.812], [2.077, 8.446, 6.575], [9.853, 7.606, 6.142], [4.667, 9.713, 6.2], [5.465, 1.476, 11.615], [5.423, 4.73, 11.145], [6.882, 2.264, 11.675], [6.62, 4.832, 8.786], [0.854, 7.152, 8.772], [0.651, 1.944, 11.406], [7.365, 2.613, 7.447], [4.621, 6.643, 9.839], [4.688, 10.034, 7.789], [3.334, 9.558, 9.956], [1.948, 9.911, 17.441], [0.953, 8.418, 9.837], [1.14, 0.424, 10.941], [10.065, 7.369, 7.769], [2.804, 2.816, 5.168], [7.881, 3.848, 8.364], [5.137, 0.943, 10.101], [8.252, 2.132, 10.831], [1.689, 9.894, 7.179], [1.978, 3.761, 7.445], [6.643, 0.482, 15.667], [7.478, 8.738, 12.277], [3.549, 8.567, 5.899], [7.71, 10.076, 7.836], [1.864, 9.465, 10.682], [1.075, 4.806, 10.944], [2.926, 2.761, 8.314], [8.186, 3.61, 5.15], [1.425, 3.113, 6.06], [7.151, 6.738, 10.534], [7.206, 5.166, 15.175], [0.461, 5.239, 12.352], [7.318, 8.358, 10.742], [9.563, 1.944, 11.748], [5.226, 0.384, 12.771], [3.323, 9.631, 16.567], [9.304, 6.249, 5.406], [7.235, 2.443, 5.824], [7.643, 9.903, 6.225], [7.726, 0.898, 5.534], [8.513, 3.333, 9.756], [2.728, 4.799, 11.37], [0.268, 4.088, 5.49], [0.856, 7.983, 5.591], [8.586, 4.712, 23.544], [2.154, 6.789, 17.71], [2.042, 2.959, 23.168], [9.868, 3.664, 17.774], [8.584, 1.213, 23.54], [0.57, 9.961, 21.782], [9.957, 8.21, 22.069], [1.93, 1.225, 19.584], [3.853, 0.415, 15.772], [0.568, 2.962, 21.781], [5.823, 8.278, 18.242], [1.546, 2.265, 12.677], [2.082, 4.804, 19.298], [3.293, 9.967, 21.585], [9.897, 8.259, 19.904], [2.043, 9.96, 23.17], [2.043, 6.459, 23.164], [7.293, 6.46, 23.172], [3.653, 5.756, 13.553], [3.029, 2.902, 19.423], [4.709, 8.212, 22.066], [3.026, 10.12, 19.565], [3.337, 8.212, 23.536], [0.671, 8.168, 17.996], [1.166, 4.907, 17.398], [7.524, 5.16, 18.696], [7.289, 2.96, 23.168], [0.45, 3.88, 15.498], [8.622, 3.031, 19.261], [8.829, 6.371, 19.493], [0.894, 1.211, 23.596], [8.487, 9.097, 15.03], [3.337, 4.71, 23.534], [9.956, 1.21, 22.069], [8.49, 0.136, 16.337], [6.146, 8.214, 23.596], [5.819, 2.959, 21.778], [8.673, 5.494, 15.898], [9.306, 1.195, 19.843], [4.463, 1.172, 19.835], [9.082, 3.287, 15.946], [3.295, 6.462, 21.58], [4.393, 3.057, 17.814], [5.821, 6.462, 21.782], [4.704, 1.21, 22.068], [0.896, 4.713, 23.594], [9.653, 4.63, 20.084], [8.544, 9.961, 21.585], [7.292, 9.96, 23.168], [9.955, 4.711, 22.069], [8.587, 8.21, 23.542], [5.69, 4.575, 18.328], [0.896, 8.208, 23.595], [8.612, 9.801, 19.474], [3.186, 6.566, 19.448], [5.967, 9.019, 10.032], [4.779, 6.479, 18.088], [5.862, 8.123, 16.268], [6.611, 2.854, 19.043], [8.543, 6.46, 21.586], [0.571, 6.46, 21.774], [6.144, 4.71, 23.593], [7.058, 10.151, 18.197], [1.901, 2.996, 17.671], [4.708, 4.71, 22.064], [6.143, 1.21, 23.595], [3.29, 2.956, 21.581], [3.335, 1.212, 23.544], [4.521, 4.725, 19.963], [8.541, 2.964, 21.584], [0.212, 7.668, 15.887], [5.823, 9.962, 21.776], [3.122, 8.344, 15.686], [3.825, 7.154, 11.934], [9.685, 9.708, 17.742], [1.418, 1.553, 16.246], [7.063, 6.467, 14.225], [8.043, 2.01, 17.267], [4.57, 8.241, 19.954], [1.994, 8.34, 19.604], [2.645, 5.128, 15.933], [4.248, 2.579, 11.912], [1.44, 0.024, 14.646], [9.35, 7.217, 14.563], [2.947, 0.56, 13.502], [4.34, 9.72, 17.896], [5.722, 1.357, 17.528], [2.746, 2.354, 14.808], [4.651, 8.122, 13.447], [7.474, 7.942, 19.283], [4.246, 6.536, 15.556], [7.562, 3.671, 14.658], [9.749, 1.406, 15.482], [6.38, 9.259, 14.147], [1.988, 4.237, 13.921]]}, "run_times": ["melt and quench of 2 cells with the learned potential PET-MAD, 64 runs (167 atoms): 2,707 to 6,148 s each on 4 vCPUs (AMD EPYC, Intel Xeon).", "r²SCAN relaxation in VASP, 127 runs (167 atoms): 1,610 to 22,745 s each on 16 vCPUs (AMD EPYC, Intel Xeon).", "HSE06 single point in VASP, 4 runs (167 atoms): 1,684 to 2,945 s each on 16 vCPUs (AMD EPYC, Intel Xeon).", "r²SCAN relaxation in VASP, with no result as it passed its time limit: 24,004 s on 16 vCPUs (Intel Xeon)."]}